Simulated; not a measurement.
{"formula": "PtAl", "space_group": "P2_13", "property": "relaxed structure and ground state", "method": {"name": "r²SCAN", "program": "VASP 6.6.1", "in_general": "The crystal is relaxed with density functional theory in VASP, a plane-wave PAW code, using r²SCAN, a meta-GGA functional, with spin. DFT starts from a learned potential's guess (PET-MAD or PET-OMat) where that lies near the starting structure, and from the starting structure too where the guess goes far. A few collinear magnetic orders are tried wherever a moment survives, and the relaxation keeps the starting symmetry unless such an order lowers it. All this is at 0 K, for perfectly ordered crystals, without zero-point energy, spin–orbit coupling, a Hubbard U or long-range dispersion forces. VASP gives the energies, forces and stresses, and our own optimiser moves the atoms and the cell, with the stress corrected for the finite cutoff."}, "values": {"volume_Å3_per_atom": 14.49, "density_g_per_cm3": 12.73, "formation_energy_eV_per_atom": -1.115, "cohesive_energy_eV_per_atom": 5.74, "band_gap_eV": 0.0, "magnetic_order": "none"}, "structure": {"cell": {"a": 4.875}, "sites": [["Pt", "4a", 0.0948, 0.0948, 0.0948], ["Al", "4a", 0.4058, 0.4058, 0.4058]], "relaxed_in": "r²SCAN", "starting_structure": "a calculated one from the Materials Project", "before_relaxation": {"space_group": "P2_13", "cell": {"a": 4.879}, "sites": [["Pt", "4a", 0.0949, 0.0949, 0.0949], ["Al", "4a", 0.406, 0.406, 0.406]]}}, "notes_on_the_results": {"notes": ["Relaxed PtAl: space group P2_13, 8 atoms in the primitive cell, 14.49 Å³ per atom, 12.73 g/cm³", "Neighbours: Pt has 7 Al (3 at 2.60, 3 at 2.61 and 1 at 2.63 Å) and 6 Pt at 3.01 Å. Al has 7 Pt (3 at 2.60, 3 at 2.61 and 1 at 2.63 Å) and 6 Al at 3.02 Å.", "Formation energy: −1.115 eV per atom, from fcc Pt (space group Fm-3m) and fcc Al (space group Fm-3m).", "Cohesive energy: 5.74 eV per atom, from free atoms. The elements' own are Pt 5.65, Al 3.60. These all leave out spin–orbit coupling, which usually lowers a free atom's energy more than a bound one's, and so would probably lower the crystal's cohesive energy by up to about 0.27 eV per atom.", "Magnetism: no moments. No lower state came from starting with parallel spins.", "Band gap (r²SCAN): none, so it is a metal. Its electrons could fill whole bands, but these overlap the next by at least 1.22 eV. The density of states at the Fermi level, averaged over about 0.1 eV, is 0.15 per eV per atom."]}, "run_times": {"this_calculation": ["VASP, r²SCAN single point, 4 runs (8 atoms): from 49 s (250 k-points, light settings) to 1.7 min (250 k-points, spin-polarised, light settings) on 4 vCPUs (AMD EPYC), summing to 5.1 min.", "The learned potential PET-OMat, finite-difference Hessian to precondition DFT's relaxation (8 atoms): 9 s on 4 vCPUs (AMD EPYC).", "VASP, r²SCAN relaxation (8 atoms, 250 k-points, 2 steps): 2.1 min on 4 vCPUs (AMD EPYC).", "VASP, r²SCAN single point with band energies (8 atoms, 432 k-points, bands at 69 k-points): 2.9 min on 4 vCPUs (AMD EPYC).", "Together these used 41 vCPU-minutes."]}}